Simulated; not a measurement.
{"formula": "Y2Zn5Al3", "space_group": "P-4m2", "property": "plasma frequency and Fermi velocity", "method": {"name": "r²SCAN", "program": "The DFT code and BoltzTraP2 26.3.1", "known_error": "In our tests on 28 metals, its plasma frequencies missed the measured ones by 13% in the median and were mostly too high, most of all in the magnets Fe and FeSn, at 1.7 and 2.6 times the measured."}, "notes": ["BoltzTraP2 interpolated the bands from 720 irreducible k-points. The sums over the Fermi surface are at 300 K, without spin–orbit coupling. The plasma frequency is Drude's, unscreened. All electrons are taken to have one mean free path λ, which isn't calculated. Correlations that make electrons heavier are left out."], "structure": {"cell": {"a": 4.156, "c": 10.585}, "sites": [["Y", "2g", 0, 0.5, 0.2444], ["Zn", "1a", 0, 0, 0], ["Zn", "1b", 0.5, 0.5, 0], ["Zn", "1c", 0.5, 0.5, 0.5], ["Zn", "2g", 0, 0.5, 0.8731], ["Al", "1d", 0, 0, 0.5], ["Al", "2g", 0, 0.5, 0.6465]], "relaxed_in": "r²SCAN", "starting_structure": "a calculated one from the Alexandria database"}, "values": {"plasma_frequency_eV": 5.04, "rms_fermi_velocity_1e5_m_per_s": 7.61, "resistivity_times_mean_free_path_1e-16_ohm_m2": 15.2, "lowest_plasma_frequency_eV": 4.75, "highest_plasma_frequency_eV": 5.19, "resistivity_times_mean_free_path_along_best_axis_1e-16_ohm_m2": 14.6, "resistivity_times_mean_free_path_along_worst_axis_1e-16_ohm_m2": 16.6}, "ground_state": {"method": "r²SCAN", "program": "dft", "energy_above_hull_meV_per_atom": 66, "magnetic_order": "none"}, "notes_on_the_results": {"notes": ["The plasma frequency is 5.19 eV in the ab plane and 4.75 along c, with a root mean square of 5.04. On their own k-mesh, these sums have 0.31 states per eV and atom at the Fermi level.", "The resistivity times λ is 14.6 × 10⁻¹⁶ Ω m² in the ab plane and 16.6 along c, with a harmonic mean of 15.2.", "The remaining notes are on the crystal's structure and ground state.", "Another structure of this formula, one from Alexandria in space group Ibam, lies 38 meV per atom below the crystal."]}, "run_times": {"this_property": ["r²SCAN single point with band energies (10 atoms, 256 k-points, bands at 50 k-points): 25 s on 4 vCPUs (Intel Xeon).", "r²SCAN single point with band energies, 6 runs (10 atoms, 256 k-points): from 12 s to 34 s (both of those: bands at 320 k-points) on 16 vCPUs (Intel Xeon), summing to 2.1 min.", "BoltzTraP2, band interpolation and Boltzmann transport, 4 runs (10 atoms, 5 bands): from 5 s (50 irreducible k-points) to 9 s (720 irreducible k-points) on 4 vCPUs (AMD EPYC), summing to 30 s.", "Together these used 37 vCPU-minutes."]}}